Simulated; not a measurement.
{"formula": "Sr3Ca4Sn3N2", "space_group": "Cmmm", "property": "plasma frequency and Fermi velocity", "method": {"name": "r²SCAN", "program": "The DFT code and BoltzTraP2 26.3.1", "known_error": "In our tests on 28 metals, its plasma frequencies missed the measured ones by 13% in the median and were mostly too high, most of all in the magnets Fe and FeSn, at 1.7 and 2.6 times the measured."}, "notes": ["BoltzTraP2 interpolated the bands from 793 irreducible k-points. The sums over the Fermi surface are at 300 K, without spin–orbit coupling. The plasma frequency is Drude's, unscreened. All electrons are taken to have one mean free path λ, which isn't calculated. Correlations that make electrons heavier are left out."], "values": {"plasma_frequency_eV": 1.93, "rms_fermi_velocity_1e5_m_per_s": 4.83, "resistivity_times_mean_free_path_1e-16_ohm_m2": 66.6, "lowest_plasma_frequency_eV": 0.53, "highest_plasma_frequency_eV": 2.56, "resistivity_times_mean_free_path_along_best_axis_1e-16_ohm_m2": 38.6, "resistivity_times_mean_free_path_along_worst_axis_1e-16_ohm_m2": 687}, "structure": {"cell": {"a": 5.15, "b": 24.803, "c": 4.95}, "sites": [["Sr", "2a", 0, 0, 0], ["Sr", "4i", 0, 0.3984, 0], ["Ca", "4i", 0, 0.2, 0], ["Ca", "4j", 0, 0.0989, 0.5], ["Sn", "2c", 0.5, 0, 0.5], ["Sn", "4j", 0, 0.2882, 0.5], ["N", "4i", 0, 0.1087, 0]], "relaxed_in": "r²SCAN", "starting_structure": "a calculated one from the Open Quantum Materials Database"}, "ground_state": {"method": "r²SCAN", "program": "dft", "energy_above_hull_meV_per_atom": 27, "magnetic_order": "none"}, "notes_on_the_results": {"notes": ["The plasma frequency is 2.56 eV along a, 2.09 along c and 0.53 along b, with a root mean square of 1.93. On their own k-mesh, these sums have 0.16 states per eV and atom at the Fermi level.", "The resistivity times λ is 38.6 × 10⁻¹⁶ Ω m² along a, 56.5 along c and 687 along b, with a harmonic mean of 66.6."]}, "run_times": {"this_property": ["r²SCAN single point with band energies, 7 runs (12 atoms, 144 k-points): from 11 s (bands at 124 k-points) to 55 s (bands at 793 k-points) on 16 vCPUs (Intel Xeon), summing to 3.7 min.", "BoltzTraP2, band interpolation and Boltzmann transport, 4 runs (12 atoms, 4 bands): from 2 s (60 irreducible k-points) to 4 s (793 irreducible k-points) on 4 vCPUs (Intel Xeon), summing to 12 s.", "Together these used 60 vCPU-minutes."]}}